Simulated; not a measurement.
{"fragment": "MoCp(CO)", "formula": "MoC6H5O", "abbreviations": {"Cp": "cyclopentadienyl, C5H5"}, "face": "Mo(111)", "about": "Part of a network of reactions for the thermal atomic layer deposition of Mo on itself. The slab was cut from the crystal at rev-vdW-DF2's lattice (a = 3.149 Å), and is 9.7 Å thick, with its lowest 50% of atoms held. In rev-vdW-DF2 its surface energy is 8% above that of the lowest face that was tried, (110). In rev-vdW-DF2's tests of this slab with Cl, CO and an adatom, a finer k-mesh than the energies' moved an energy of adsorption by up to 0.03 eV (1.5%), a wider cell (where the site was the same) by 0.010 eV (0.6%), and more held layers by 0.06 eV (3.7%), where the percentages are of those energies' mean size.", "method": "Plane-wave PAW DFT. rev-vdW-DF2 made the structures and vibrations, from starts that learned potentials proposed, and r²SCAN+rVV10, optB88-vdW and RPBE are single points on those structures. optB88-vdW is close kin to rev-vdW-DF2, so their agreement shows little, and RPBE has no dispersion, so it binds large fragments too weakly. A star marks what is adsorbed. Each fragment is alone in its cell on a clean face, where a film that grows is crowded and rough. Energies are electronic, with no zero-point energy unless they say so. The slab is Mo84, with its lowest 42 atoms held, in a cell of 1.20 nm² by 27.5 Å, with a dipole correction. Its k-mesh is 2×2 shifted for structures and 3×3 shifted for energies, which are extrapolated from a Gaussian smearing of 0.2 eV. Each energy had a search for lower electronic states. rev-vdW-DF2's also tested for a magnet, and the other methods have spin only where it found one. Free molecules and solids were relaxed in rev-vdW-DF2 too, in cells and meshes of their own, and each method has one cutoff for them and the slab. Atoms count as bonded within 1.22 times the sum of their covalent radii plus 0.1 Å, and hollows of different stacking aren't told apart. Wavenumbers are with the slab held still, so by the reduced mass the stretch of a bond to one of its atoms is too low, by up to about half where that atom is much the lighter.", "search": "The learned potential PET-MAD relaxed 112 starts, which were made by docking it at random sites. It then tried 96 changes to the lowest. Another learned potential relaxed 144 more starts. DFT relaxed 5 of the proposed structures.", "known_errors": ["Against 9 binding energies of H, O and small molecules on Ru, Rh and Ir, derived from measurements, the mean absolute error was 0.33 eV (29% of the mean size) in rev-vdW-DF2, 0.49 (43%) in r²SCAN+rVV10, 0.33 (29%) in optB88-vdW and 0.29 (25%) in RPBE. In rev-vdW-DF2, all of them were too strong. RPBE's error is mostly that of NH₃ and two alkanes, which it binds too weakly or not at all. In rev-vdW-DF2, 7 differences between them of over 0.2 eV (0.61 on average) were 25% off, and 100% had the right sign. So rev-vdW-DF2 missed our pass mark (0.2 eV and 25%, with differences under 50% off and 85% right in sign). Trends between faces are barely tested. No measured case had a halogen, a precursor or a large ligand, or was on Mo or a compound.", "In all 26 whole reactions that were checked against tabulated enthalpies (of metal halides, carbonyls and RuO₄), all four methods put the way from the gaseous precursor to the film too far uphill, by a mean 1.6 to 1.9 eV a molecule (47% to 57% of the mean size). Their spread doesn't show this error, and how it's shared among the steps is unknown.", "A random 75 early fragments were searched again, about three times as hard and from another seed. In rev-vdW-DF2 that found a state over 0.1 eV lower (3% of a mean formation energy) in 6 of them, by at most 0.8 eV. The larger ones among them had had about 50 to 65 starts on PET-MAD, where later ones have 112."], "first_starts_that_became_something_else_on_PET-MAD": {"MoH(cyclo[CCHCHCHCH])(CO)*": 8, "Mo(Cp)* + CO*": 2, "Mo(cyclo[CCHCHCHCH])(CO)* + H*": 2, "MoH2(cyclo[CCCHCHCH])(CO)*": 1}, "formation_energy_eV": {"reaction": "Mo(solid) + 6 CH4(g) + H2O(g) → MoCp(CO)* + 10.5 H2(g)", "rev-vdW-DF2": 4.6, "r²SCAN+rVV10": 5.22, "optB88-vdW": 4.57, "RPBE": 6.77, "range": "2.20 eV, 42% of their mean size (0.65 eV without RPBE)", "signs": "agree"}, "in_rev-vdW-DF2": {"bonded": "Mo to 7 Mo; C to 1 Mo (×6); O to 2 Mo", "bonds_to_the_slab_Å": {"Mo1–Mo(s)": [2.53, 2.65, 2.66, 2.88, 2.93, 3.16, 3.17], "C2–Mo(s)": [2.42], "C4–Mo(s)": [2.37], "C6–Mo(s)": [2.31], "C8–Mo(s)": [2.38], "C10–Mo(s)": [2.42], "C12–Mo(s)": [2.25], "O13–Mo(s)": [2.29, 2.43]}, "own_bonds_Å": {"C2–C4": 1.42, "Mo1–C6": 2.46, "C4–C6": 1.44, "C6–C8": 1.44, "C2–C10": 1.43, "C8–C10": 1.42, "Mo1–C12": 1.97, "C12–O13": 1.27}, "bader_charge_e": -1.2, "bader_charges_e": {"Mo1": 0.41, "C2": -0.12, "C4": -0.12, "C6": -0.27, "C8": -0.12, "C10": -0.12, "C12": 0.09, "O13": -1.17}, "work_function_eV": {"clean": 4.27, "with_it": 4.02}, "d_band_centre_of_the_bonded_atoms_when_clean_eV": -0.16, "largest_move_of_a_slab_atom_Å": 0.35, "wavenumbers_cm-1": "41 82 95 113 137 145 192 203 249 297 301 327 410 510 562 572 740 750 783 800 809 849 925 935 983 1015 1027 1090 1207 1314 1324 1349 1383 1389 2782 3094 3104 3136 3141", "poses_and_their_eV_above_it_on_the_structures_mesh": [["Mo to 7 Mo; C to 1 Mo (×6); O to 2 Mo", 0.0], ["Mo to 7 Mo; C to 1 Mo (×3); C to 2 Mo (×2); H to 1 Mo", 0.08], ["Mo to 7 Mo; C to 1 Mo; O to 1 Mo", 0.08], ["Mo to 7 Mo; C to 1 Mo (×2); C to 2 Mo (×3); O to 2 Mo", 0.11], ["Mo to 7 Mo; C to 1 Mo (×3); C to 2 Mo (×2)", 0.27]], "structure_Å": "Mo1 0.00 0.00 0.97; C2 4.19 -0.14 2.25; H3 5.19 0.27 2.21; C4 2.99 0.60 2.41; H5 2.91 1.68 2.52; C6 1.90 -0.34 2.49; H7 0.91 -0.10 2.95; C8 2.46 -1.67 2.42; H9 1.90 -2.59 2.53; C10 3.86 -1.53 2.26; H11 4.57 -2.36 2.19; C12 -1.87 0.35 1.46; O13 -3.11 0.60 1.57; Mo(s) 0.27 -0.05 -1.55; Mo(s) -2.34 0.45 -0.73; Mo(s) 1.92 1.92 -0.66; Mo(s) 1.07 -2.49 -0.65; Mo(s) -1.46 -2.03 0.07; Mo(s) -0.60 2.43 0.06; Mo(s) 2.76 -0.54 0.35; Mo(s) -4.79 0.95 0.06"}, "notes_on_the_results": {"doubts": ["It has a ring that lies on the slab, and holds its Mo by only one carbon, so it's well on the way to splitting."]}, "run_times": ["a search for a fragment's poses with the learned potential PET-MAD (97 atoms): 674 s on 16 vCPUs (Intel Xeon).", "relaxations with a learned potential, and not DFT (97 atoms): 30 s on one shared H100.", "rev-vdW-DF2 relaxation of a slab, 6 runs (84 to 97 atoms): 71 to 1,271 s each on 16 vCPUs (AMD EPYC, Intel Xeon).", "rev-vdW-DF2 single point on a slab, with a search for lower electronic states, 4 runs (84 to 97 atoms): 73 to 989 s each on 16 vCPUs (AMD EPYC, Intel Xeon).", "r²SCAN+rVV10 single point on a slab, with a search for lower electronic states, 2 runs (84 to 97 atoms): 220 to 287 s each on 16 vCPUs (AMD EPYC).", "optB88-vdW single point on a slab, with a search for lower electronic states, 2 runs (84 to 97 atoms): 70 to 141 s each on 16 vCPUs (AMD EPYC).", "RPBE single point on a slab, with a search for lower electronic states, 2 runs (84 to 97 atoms): 80 to 149 s each on 16 vCPUs (AMD EPYC, Intel Xeon).", "rev-vdW-DF2 force constants of an adsorbate by finite differences in the DFT code, 3 runs (97 atoms): 642 to 1,427 s each on 16 vCPUs (AMD EPYC, Intel Xeon)."]}